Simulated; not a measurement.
{"material": "amorphous SiO₂/largely crystalline HfO₂ with an oxide layer of 75% Ta and 25% P", "family": "dipole layers between amorphous silica and largely crystalline hafnia", "design": {"dopant": "Ta", "codopant": "P", "share": 25}, "added_cations_1e14_per_cm2": {"P": 1.81, "Ta": 5.44}, "method": "Learned potentials made this structure. NEP89 quenched the two films, and PET-MAD relaxed them, and then, with every mass set to 25 u, melted the middle of the stack at 5000 K, held it at 3200 K for 4.5 ps, cooled it to 1400 K in 9 ps and then to 100 K, and relaxed it. r²SCAN at 500 eV (PAW, Γ point, dipole correction) then relaxed it for up to 12 steps, towards 0.12 eV/Å. Atoms tagged 0 stayed where the potentials put them, and those tagged 2 moved as one body. The undoped stacks' and crystalline oxides' values were calculated beforehand in the DFT code, with the same PAW files. A threshold shift is the vacuum step of a blank, which is the same stack with a layer of HfO₂, less this stack's. In trials with P alone, no chain of bonds joined the silica to the hafnia in 3 of 16 cells. The shift of such a cell is that of two separate faces with the oxide between them, and not of a bonded gate stack.", "check_against_measurements": "This method missed its check: for six elements, differences between mean shifts were 0.32 V off, where 0.25 was allowed and predicting no change gives 0.44. That supports a large change's direction, and not its size. The other quantities are unchecked.", "limits": "There is no silicon channel, gate metal or fixed charge, and the layer was put at the interface by hand. The potentials have no explicit long-range electrostatics. PET-MAD's energies favour large dipoles more than r²SCAN's do, so it probably exaggerates differences between layers. The slab's free faces can set its gap. The melt's height is fixed by an assumed volume for each oxide, which the added thickness mostly repeats.", "note": "This is one small glass. Its step scatters from glass to glass by 0.6 to 1.2 V, depending on the layer, so only the mean of many is a prediction. A state's shares are as the DFT code divides it among the atoms, and another division would give other shares.", "zero_of_the_shifts": "The blank only adds HfO₂ to HfO₂, which should shift nothing, yet its vacuum step lies 0.26 ± 0.05 V from that of the stack with no layer, for an unknown cause. So the zero of these shifts is unsure by about that much, and those from the blank were mostly more negative than the measured ones. This layer's mean shift is negative from the blank and positive from the stack with no layer, so the calculation doesn't show which way it moves a threshold.", "threshold_shift_of_all_cells_V": {"mean": -0.209, "standard_error": 0.077, "cells": 125, "mean_from_the_stack_with_no_layer": 0.042}, "r2SCAN": {"vacuum_step_hafnia_less_silica_eV": -0.589, "slab_gap_eV": 3.497, "highest_filled_state_shares": {"Si": 0.0, "O": 0.95, "Hf": 0.05, "Ta": 0.0, "P": 0.0}, "lowest_empty_state_shares": {"Si": 0.0, "O": 0.34, "Hf": 0.05, "Ta": 0.61, "P": 0.0}, "threshold_shift_V": -0.955, "largest_force_left_eV_per_angstrom": 0.119, "dopants": {"P": {"effective_coordination_number": 3.97, "oxygen_bond_angstrom": 1.543, "share_of_its_oxygens_on_Si": 0.0, "share_of_its_oxygens_on_Hf": 0.25}, "Ta": {"effective_coordination_number": 4.68, "oxygen_bond_angstrom": 1.926, "share_of_its_oxygens_on_Si": 0.0, "share_of_its_oxygens_on_Hf": 0.39}}, "Si_O_Si_bridges": 48, "oxygens_on_one_Si": 0, "O_O_bonds": 0}, "structure_from_the_learned_potentials": {"cell_angstrom": [10.5, 10.5, 30.0], "elements": "Si O Si Si Si O O O O Si O O Si O O O O O Si O O Si O O Si Si O Si O Si O O O O Si O O Si O Si O O O Si Si O Si Si Si O Si O O O Si O O O O O O O O Si O O O O O Si O O Hf O Hf O O O O O O Hf O O O Hf Hf O Hf O O Hf Hf Hf O O Hf O Hf O O Hf Hf Hf O Hf O O O Hf O O Hf Hf Hf O O O O O O Hf O O Hf O O O O O O O O O O Hf O O Hf Hf O O O O O O O Ta O O O O O Ta O O O O O O O Ta O P Ta O O Ta O Ta O P", "tags": "0000100111000100000111001101100111011011100001101100001110011011110010002212121222122121222221112111211221222211221221211221112222211111121111111111111111111111111111111111", "positions_angstrom": [[8.664, 9.329, 6.282], [10.185, 8.838, 6.221], [7.684, 6.596, 6.135], [7.259, 2.282, 8.56], [7.828, 8.842, 11.676], [2.057, 10.131, 6.203], [5.978, 1.662, 7.767], [2.661, 5.506, 11.276], [4.404, 7.364, 11.979], [2.794, 2.379, 9.123], [9.453, 3.037, 5.288], [3.985, 9.291, 7.678], [4.941, 5.082, 6.308], [10.071, 10.388, 9.449], [10.035, 4.465, 7.537], [1.264, 8.725, 8.266], [8.048, 9.364, 7.802], [1.68, 3.224, 8.334], [7.469, 8.053, 8.601], [7.4, 4.555, 14.281], [3.573, 7.299, 9.514], [2.011, 9.915, 12.268], [6.226, 5.941, 5.792], [8.746, 0.332, 5.671], [5.266, 4.352, 9.219], [3.93, 6.363, 10.807], [8.416, 2.32, 7.445], [9.129, 0.746, 10.462], [4.164, 3.181, 9.363], [5.539, 1.998, 6.221], [4.389, 0.881, 5.951], [0.346, 6.174, 12.355], [0.084, 7.984, 10.493], [7.842, 1.41, 9.771], [3.386, 0.126, 6.992], [2.218, 2.023, 10.584], [0.48, 4.906, 9.994], [2.026, 5.938, 6.155], [8.537, 10.295, 11.614], [4.797, 8.935, 11.848], [6.754, 3.709, 9.144], [6.88, 1.986, 5.298], [7.811, 8.13, 5.533], [4.512, 8.522, 8.979], [0.859, 4.606, 8.451], [10.082, 1.858, 11.147], [1.072, 2.132, 11.702], [1.22, 8.806, 6.645], [1.129, 5.061, 11.48], [5.148, 5.349, 10.479], [9.922, 4.499, 5.908], [8.8, 5.603, 5.512], [1.813, 5.718, 7.756], [5.887, 7.891, 8.46], [10.449, 7.718, 12.098], [1.07, 3.642, 12.276], [6.35, 9.029, 12.337], [4.932, 5.23, 7.911], [3.539, 5.602, 5.689], [1.852, 9.851, 10.645], [1.467, 0.923, 12.801], [0.9, 5.006, 5.392], [4.788, 9.447, 10.293], [0.698, 9.237, 9.67], [7.765, 8.182, 10.183], [8.895, 7.948, 12.532], [4.967, 3.49, 5.997], [1.839, 7.519, 5.902], [0.999, 8.757, 12.837], [8.409, 1.913, 5.874], [7.998, 6.759, 7.749], [3.024, 1.074, 8.236], [6.237, 5.231, 23.186], [7.349, 3.481, 22.896], [4.684, 0.031, 20.627], [10.07, 10.479, 22.698], [2.715, 0.235, 15.438], [7.68, 1.732, 24.71], [4.036, 2.073, 17.06], [4.871, 1.729, 24.662], [10.069, 3.474, 22.694], [3.573, 10.478, 24.285], [3.487, 4.686, 19.84], [2.101, 10.478, 22.893], [7.35, 10.483, 22.896], [1.958, 8.736, 19.152], [0.985, 1.728, 23.175], [6.102, 5.003, 21.01], [0.987, 8.728, 23.178], [2.429, 8.73, 24.708], [2.428, 1.731, 24.701], [8.825, 3.479, 24.283], [0.987, 5.227, 23.176], [10.117, 3.628, 20.588], [8.21, 0.435, 19.696], [8.401, 2.148, 17.025], [6.238, 8.733, 23.184], [1.112, 1.747, 17.108], [9.973, 6.876, 20.606], [8.743, 5.254, 20.948], [4.821, 10.481, 22.702], [7.363, 5.008, 19.501], [2.121, 5.375, 18.655], [8.824, 10.481, 24.285], [7.682, 5.23, 24.712], [1.748, 1.585, 19.053], [10.123, 1.73, 24.654], [4.871, 5.23, 24.661], [2.099, 6.978, 22.894], [6.235, 1.732, 23.185], [5.753, 0.014, 18.884], [7.267, 1.882, 14.578], [3.574, 6.978, 24.286], [3.571, 3.478, 24.285], [9.84, 10.279, 20.629], [10.068, 6.978, 22.694], [4.871, 8.728, 24.658], [3.436, 1.76, 20.146], [2.428, 5.228, 24.707], [1.052, 3.532, 19.068], [5.939, 1.716, 21.06], [8.827, 6.979, 24.286], [7.681, 8.735, 24.712], [0.446, 1.697, 20.879], [4.784, 3.436, 20.581], [8.096, 9.286, 17.542], [4.82, 6.979, 22.701], [10.123, 5.227, 24.651], [4.82, 3.479, 22.703], [2.1, 3.48, 22.89], [10.123, 8.724, 24.654], [10.131, 2.656, 14.815], [0.663, 8.674, 21.022], [3.212, 9.229, 20.495], [6.311, 6.967, 18.65], [7.068, 8.912, 19.283], [0.785, 5.233, 21.057], [7.349, 6.982, 22.901], [7.152, 1.724, 18.571], [4.876, 6.941, 17.275], [0.06, 8.282, 17.153], [8.71, 8.501, 20.391], [2.434, 2.958, 15.013], [2.961, 10.349, 18.079], [8.948, 6.287, 18.688], [3.612, 5.043, 17.02], [8.878, 4.797, 16.46], [9.178, 9.123, 16.06], [5.217, 0.345, 14.696], [0.628, 10.375, 19.099], [4.813, 8.794, 16.662], [6.034, 3.432, 18.927], [6.043, 3.812, 16.211], [3.918, 3.555, 15.932], [10.395, 10.431, 15.327], [7.632, 9.964, 15.004], [0.969, 5.511, 16.901], [5.924, 6.252, 15.592], [3.19, 7.247, 18.296], [0.92, 6.921, 19.193], [3.586, 9.733, 12.614], [4.19, 0.099, 16.616], [6.284, 0.828, 16.702], [6.641, 0.619, 15.18], [8.511, 3.202, 15.516], [8.486, 3.238, 19.447], [6.059, 8.999, 21.007], [9.875, 6.389, 17.011], [8.988, 7.336, 15.503], [1.132, 1.398, 15.353], [4.772, 4.425, 14.313], [6.109, 4.84, 15.023]]}, "structure_after_r2SCAN": {"cell_angstrom": [10.5, 10.5, 30.0], "elements": "Si O Si Si Si O O O O Si O O Si O O O O O Si O O Si O O Si Si O Si O Si O O O O Si O O Si O Si O O O Si Si O Si Si Si O Si O O O Si O O O O O O O O Si O O O O O Si O O Hf O Hf O O O O O O Hf O O O Hf Hf O Hf O O Hf Hf Hf O O Hf O Hf O O Hf Hf Hf O Hf O O O Hf O O Hf Hf Hf O O O O O O Hf O O Hf O O O O O O O O O O Hf O O Hf Hf O O O O O O O Ta O O O O O Ta O O O O O O O Ta O P Ta O O Ta O Ta O P", "tags": "0000100111000100000111001101100111011011100001101100001110011011110010002212121222122121222221112111211221222211221221211221112222211111121111111111111111111111111111111111", "positions_angstrom": [[8.664, 9.329, 6.282], [10.185, 8.838, 6.221], [7.684, 6.596, 6.135], [7.259, 2.282, 8.56], [7.869, 8.833, 11.668], [2.057, 10.131, 6.203], [5.978, 1.662, 7.767], [2.683, 5.507, 11.272], [4.428, 7.375, 11.969], [2.801, 2.382, 9.12], [9.453, 3.037, 5.288], [3.985, 9.291, 7.678], [4.941, 5.082, 6.308], [10.088, 10.4, 9.437], [10.035, 4.465, 7.537], [1.264, 8.725, 8.266], [8.048, 9.364, 7.802], [1.68, 3.224, 8.334], [7.469, 8.053, 8.601], [7.677, 4.452, 14.096], [3.574, 7.303, 9.517], [2.05, 9.898, 12.246], [6.226, 5.941, 5.792], [8.746, 0.332, 5.671], [5.273, 4.354, 9.217], [3.949, 6.367, 10.808], [8.416, 2.32, 7.445], [9.15, 0.756, 10.46], [4.172, 3.183, 9.351], [5.539, 1.998, 6.221], [4.389, 0.881, 5.951], [0.376, 6.164, 12.359], [0.1, 7.982, 10.49], [7.858, 1.421, 9.772], [3.386, 0.126, 6.992], [2.238, 2.014, 10.578], [0.494, 4.91, 9.994], [2.026, 5.938, 6.155], [8.574, 10.286, 11.599], [4.838, 8.943, 11.838], [6.762, 3.716, 9.127], [6.88, 1.986, 5.298], [7.811, 8.13, 5.533], [4.512, 8.522, 8.979], [0.859, 4.606, 8.451], [10.11, 1.856, 11.152], [1.101, 2.125, 11.704], [1.22, 8.806, 6.645], [1.154, 5.055, 11.478], [5.165, 5.355, 10.473], [9.922, 4.499, 5.908], [8.8, 5.603, 5.512], [1.813, 5.718, 7.756], [5.887, 7.891, 8.46], [10.479, 7.704, 12.093], [1.112, 3.636, 12.266], [6.391, 9.017, 12.312], [4.932, 5.23, 7.911], [3.539, 5.602, 5.689], [1.871, 9.846, 10.628], [1.516, 0.905, 12.785], [0.9, 5.006, 5.392], [4.812, 9.451, 10.28], [0.702, 9.24, 9.67], [7.793, 8.172, 10.174], [8.931, 7.941, 12.526], [4.967, 3.49, 5.997], [1.839, 7.519, 5.902], [1.051, 8.731, 12.818], [8.409, 1.913, 5.874], [7.998, 6.759, 7.749], [3.024, 1.074, 8.236], [6.434, 5.066, 23.039], [7.546, 3.316, 22.748], [4.894, -0.132, 20.483], [10.267, 10.314, 22.551], [2.956, 0.14, 15.284], [7.876, 1.567, 24.562], [4.338, 1.956, 16.876], [5.067, 1.564, 24.514], [10.266, 3.309, 22.547], [3.77, 10.313, 24.138], [3.714, 4.483, 19.638], [2.298, 10.313, 22.746], [7.547, 10.318, 22.749], [2.165, 8.582, 18.957], [1.182, 1.563, 23.028], [6.311, 4.845, 20.854], [1.184, 8.563, 23.03], [2.625, 8.564, 24.56], [2.625, 1.566, 24.554], [9.022, 3.314, 24.136], [1.184, 5.062, 23.029], [10.329, 3.479, 20.449], [8.433, 0.263, 19.553], [8.624, 2.064, 16.917], [6.435, 8.568, 23.037], [1.398, 1.667, 16.993], [10.189, 6.715, 20.454], [8.952, 5.103, 20.791], [5.018, 10.316, 22.555], [7.574, 4.856, 19.35], [2.373, 5.221, 18.462], [9.021, 10.316, 24.138], [7.878, 5.065, 24.565], [1.959, 1.448, 18.949], [10.319, 1.564, 24.507], [5.068, 5.065, 24.513], [2.296, 6.813, 22.747], [6.431, 1.567, 23.038], [5.965, -0.146, 18.734], [7.537, 1.744, 14.45], [3.77, 6.813, 24.139], [3.768, 3.313, 24.138], [10.066, 10.108, 20.48], [10.265, 6.812, 22.547], [5.068, 8.563, 24.51], [3.661, 1.598, 20.001], [2.625, 5.063, 24.559], [1.267, 3.39, 18.948], [6.167, 1.554, 20.894], [9.024, 6.814, 24.138], [7.878, 8.57, 24.564], [0.661, 1.539, 20.744], [5.014, 3.274, 20.429], [8.359, 9.132, 17.406], [5.017, 6.814, 22.554], [10.32, 5.062, 24.504], [5.017, 3.314, 22.555], [2.297, 3.315, 22.742], [10.32, 8.559, 24.506], [10.367, 2.55, 14.722], [0.884, 8.502, 20.851], [3.42, 9.074, 20.297], [6.519, 6.84, 18.47], [7.29, 8.76, 19.149], [0.986, 5.085, 20.925], [7.546, 6.817, 22.754], [7.372, 1.573, 18.463], [5.105, 6.81, 17.087], [0.349, 8.166, 17.025], [8.927, 8.344, 20.247], [2.705, 2.84, 14.838], [3.187, 10.213, 17.904], [9.16, 6.151, 18.541], [3.879, 4.9, 16.837], [9.114, 4.712, 16.325], [9.44, 8.994, 15.93], [5.487, 0.221, 14.55], [0.848, 10.235, 18.948], [5.022, 8.657, 16.49], [6.251, 3.283, 18.765], [6.35, 3.714, 16.029], [4.202, 3.425, 15.737], [10.656, 10.342, 15.256], [7.896, 9.819, 14.854], [1.216, 5.325, 16.722], [6.167, 6.142, 15.395], [3.412, 7.092, 18.112], [1.122, 6.731, 18.998], [3.623, 9.741, 12.587], [4.428, -0.02, 16.464], [6.562, 0.663, 16.571], [6.909, 0.48, 15.048], [8.736, 3.106, 15.407], [8.687, 3.073, 19.338], [6.268, 8.842, 20.852], [10.164, 6.274, 16.905], [9.31, 7.208, 15.357], [1.373, 1.319, 15.241], [5.063, 4.29, 14.118], [6.386, 4.734, 14.833]]}, "run_times": ["melt and quench of 2 cells with the learned potential PET-MAD, 64 runs (172 atoms): 3,131 to 8,071 s each on 4 vCPUs (AMD EPYC).", "r²SCAN relaxation, 128 runs (172 atoms): 114 to 1,486 s each on 16 vCPUs (AMD EPYC, Intel Xeon).", "HSE06 single point, 4 runs (172 atoms): 612 to 1,026 s each on 16 vCPUs (AMD EPYC, Intel Xeon)."]}